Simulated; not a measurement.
{"formula": "PtSb2", "space_group": "Pa-3", "property": "sound speeds, the Debye temperature, and rough estimates of the thermal conductivity", "method": {"name": "Christoffel's equation for sound, starting from the crystal as relaxed in LAK", "program": "VASP 6.6.1", "run_in": "LAK", "by_quantity": ["Debye temperature, longitudinal speed of sound, transverse speed of sound: LAK, from the elastic constants"], "in_general": "The elastic constants, from strained cells in the ground state's own method, give the speeds and the Debye temperature. Cahill's model gives the conductivity of a glass, and Slack's formula a rough one for the crystal, with no scattering calculated and the anharmonicity guessed from Poisson's ratio. In our test on 51 measured crystals, with r²SCAN's elastic constants, Slack's was typically off by a factor of 2.6, either way. The ground state's own program gives the stresses. Our own scripts fit the elastic constants to them, and apply the published formulas."}, "values": {"longitudinal_sound_speed_of_a_polycrystal_in_km/s": 4.17, "shear_sound_speed_of_a_polycrystal_in_km/s": 2.47, "Debye_mean_of_the_sound_speeds_in_km/s": 2.71, "highest_sound_speed_in_any_direction_in_km/s": 4.54, "lowest_sound_speed_in_any_direction_in_km/s": 2.2, "acoustic_impedance_of_a_polycrystal_in_MRayl": 41.7, "Debye_temperature_from_the_elastic_constants_in_K": 279, "least_lattice_thermal_conductivity_at_300_K_by_Cahill's_model_in_W/(m_K)": 0.57, "lattice_thermal_conductivity_at_300_K_by_Slack's_formula_in_W/(m_K)": null}, "structure": {"cell": {"a": 6.628}, "sites": [["Pt", "4a", 0, 0, 0], ["Sb", "8c", 0.3759, 0.3759, 0.3759]], "relaxed_in": "LAK", "starting_structure": "a measured one from the Crystallography Open Database"}, "notes_on_the_results": {"notes": ["Sound, from the elastic constants by VASP's LAK: in a polycrystal 4.17 km/s lengthwise and 2.47 in shear, from a bulk modulus of 92.4 GPa, a shear modulus of 61.0 GPa and a density of 10.01 g/cm³. Its acoustic impedance is 41.7 MRayl.", "The three waves' speeds in km/s are 4.54, 2.20 and 2.20 along a. Over all directions they range from 2.20 to 4.54.", "Debye temperature: 279 K, from a mean speed of 2.71 km/s, which is over the single crystal's directions and weights the slowest waves most.", "Cahill's model gives 0.57 W/(m K) at 300 K for the conductivity that its lattice would have as a glass, which is roughly the least that it could have.", "In LAK it is a metal, whose electrons carry and scatter heat, so Slack's estimate is left out."]}, "run_times": {"this_calculation": ["The learned potential PET-OMat, finite-difference Hessian to precondition DFT's relaxation, 2 runs (12 atoms): 8 to 10 s each on 4 vCPUs (AMD EPYC).", "VASP, LAK relaxation in a fixed cell for the elastic constants, 2 runs (12 atoms, 9×9×9 k-mesh): 32 min (3 steps) and 62 min (5 steps) on 32 vCPUs.", "Together these used 51 vCPU-hours."]}}